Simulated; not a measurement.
{"formula": "NiPdAlF6", "space_group": "C2/c", "property": "Bader charges", "method": {"name": "r²SCAN+U (U = 2.4 eV on Ni), with Bader's analysis of the density", "program": "our DFT code", "known_error": "In our tests on over 100 crystals, our DFT code's and VASP's mean charges of an element differed by 0.01 e in the median, and by about 0.3 e at most, in perchlorates, where our DFT code's match a calculation with all the electrons."}, "notes": ["A Bader charge is not an oxidation state: in a salt it's usually smaller, and in an alloy it also counts how the atoms share the space.", "Our own script averages the atoms' charges, and gives any maximum of the density on a bond between two like atoms of a non-metal or metalloid to those atoms.", "The remaining notes are on the crystal's structure and ground state.", "r²SCAN+U can choose the wrong magnetic order, or give one to a crystal that really has none."], "caution": "The crystal's structure or ground state is in some doubt; see the notes after the results.", "values": {"mean_charges_e": {"Ni": 1.49, "Pd": 0.81, "Al": 2.63, "F": -0.82}, "mean_basin_volumes_Å3": {"Ni": 9.1, "Pd": 21.1, "Al": 3.0, "F": 13.7}}, "structure": {"cell": {"a": 5.111, "b": 8.846, "c": 10.291, "beta": 95.31}, "sites": [["Ni", "4e", 0, 0.3721, 0.25], ["Pd", "4a", 0, 0, 0], ["Al", "4e", 0, 0.7072, 0.25], ["F", "8f", 0.1493, 0.4464, 0.8495], ["F", "8f", 0.18, 0.1496, 0.8514], ["F", "8f", 0.2273, 0.2197, 0.3465]], "relaxed_in": "r²SCAN+U (U = 2.4 eV on Ni)", "starting_structure": "a calculated one from the Alexandria database"}, "ground_state": {"method": "r²SCAN+U", "program": "our DFT code", "energy_above_hull_meV_per_atom": 158, "magnetic_order": "antiferromagnetic", "kind_of_order_is_decided_in_this_method": false}, "notes_on_the_results": {"notes": ["The remaining notes are on the crystal's structure and ground state.", "The crystal's relaxation began in space group P-31c with 18 atoms in the primitive cell, and didn't keep that symmetry.", "The magnetic order is undecided, since the lowest states are too close to rank with confidence.", "The crystal has moments on Pd, which has no U, and in our tests on such compounds the gap in r²SCAN+U was typically a third of HSE06's."]}, "run_times": {"this_property": ["Our DFT code, r²SCAN+U single point with Bader charges (36 atoms, 128 k-points, spin-polarised): 84 s on 16 vCPUs (AMD EPYC)."]}}